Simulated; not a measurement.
{"formula": "SrCr3O(PO4)3", "space_group": "P2_1/m", "property": "Bader charges", "method": {"name": "r²SCAN+U (U = 1 eV on Cr), with Bader's analysis of the density", "program": "our DFT code", "known_error": "In our tests on over 100 crystals, our DFT code's and VASP's mean charges of an element differed by 0.01 e in the median, and by about 0.3 e at most, in perchlorates, where our DFT code's match a calculation with all the electrons."}, "notes": ["Sites are numbered by element in the order of the structure's list, and are given only where an element's atoms differ by 0.05 e or more.", "A Bader charge is not an oxidation state: in a salt it's usually smaller, and in an alloy it also counts how the atoms share the space.", "Our own script averages the atoms' charges, and gives any maximum of the density on a bond between two like atoms of a non-metal or metalloid to those atoms.", "The remaining notes are on the crystal's structure and ground state.", "In our tests on oxides, the gap in r²SCAN with a U missed measured ones by 0.5 eV on average, and was about as often too wide as too narrow.", "r²SCAN+U can choose the wrong magnetic order, or give one to a crystal that really has none."], "caution": "The crystal's structure or ground state is in some doubt; see the notes after the results.", "values": {"mean_charges_e": {"Sr": 1.7, "Cr": 1.96, "P": 3.89, "O": -1.48}, "charges_of_unlike_sites_e": {"Cr1": 1.94, "Cr2": 1.95, "Cr3": 1.99, "O1": -1.45, "O2": -1.19, "O3": -1.5, "O4": -1.51, "O5": -1.49, "O6": -1.52, "O7": -1.48, "O8": -1.52, "O9": -1.51, "O10": -1.52}, "mean_basin_volumes_Å3": {"Sr": 16.7, "Cr": 8.3, "P": 2.8, "O": 14.6}}, "structure": {"cell": {"a": 7.435, "b": 6.323, "c": 10.377, "beta": 100.77}, "sites": [["Sr", "2e", 0.321, 0.25, 0.795], ["Cr", "2a", 0, 0, 0], ["Cr", "2e", 0.3584, 0.25, 0.1977], ["Cr", "2e", 0.7736, 0.25, 0.4425], ["P", "2e", 0.207, 0.25, 0.4759], ["P", "2e", 0.6868, 0.25, 0.1125], ["P", "2e", 0.7456, 0.25, 0.7648], ["O", "2e", 0.0091, 0.25, 0.4], ["O", "2e", 0.1211, 0.25, 0.0957], ["O", "2e", 0.3396, 0.25, 0.3815], ["O", "2e", 0.4885, 0.25, 0.038], ["O", "2e", 0.6503, 0.25, 0.2566], ["O", "2e", 0.8061, 0.25, 0.633], ["O", "2e", 0.9244, 0.25, 0.8735], ["O", "4f", 0.2085, 0.5507, 0.9105], ["O", "4f", 0.2454, 0.0589, 0.5706], ["O", "4f", 0.3724, 0.5609, 0.2114]], "relaxed_in": "r²SCAN+U (U = 1 eV on Cr)", "starting_structure": "a guess, made by putting other elements into a known structure and scaling its cell"}, "ground_state": {"method": "r²SCAN+U", "program": "our DFT code", "energy_above_hull_meV_per_atom": 15, "magnetic_order": "ferrimagnetic", "kind_of_order_is_decided_in_this_method": false}, "notes_on_the_results": {"notes": ["The remaining notes are on the crystal's structure and ground state.", "The magnetic order is undecided, since the lowest states are too close to rank with confidence.", "The gap depends on the order: in r²SCAN+U and on the same k-points, another state, with opposed spins and no net moment, has a gap that is 0.52 eV wider."]}, "run_times": {"this_property": ["Our DFT code, r²SCAN+U single point with Bader charges (40 atoms, 96 k-points, spin-polarised): 2.8 min on 16 vCPUs (AMD EPYC)."]}}